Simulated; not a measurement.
{"material": "amorphous Ge₁₇Ag₁₀Se₄₅S₂₈", "nominal_atomic_percent": {"Ag": 10.0, "Ge": 17.0, "S": 28.0, "Se": 45.0}, "how_its_cells_were_made": "The learned potential PET-MAD-S 1.6 cooled 6 melts of about 100 atoms (starting temperature 1100 to 1300 K) at 12 to 15 K/ps, under 1 GPa and with its pressure corrected to DFT's, to 45% of their starting temperature, and then to 300 K in a few ps. VASP, in r²SCAN+rVV10 without spin, then relaxed each glass's atoms and volume at 0 K. The melts were cooled under a load, which was chosen to bring six trial glasses near their measured densities. So fast a quench leaves more disorder than a real glass has, and the composition may really crystallise or unmix.", "cell": "Number 2 of 6. One cell's values scatter about the glass's.", "atoms_in_the_cell": {"Ag": 10, "Ge": 17, "S": 28, "Se": 45}, "structure": {"method": "A learned potential's quench, last relaxed in r²SCAN+rVV10 by our DFT code.", "cubic_cell_side_angstrom": 13.824, "positions_angstrom": {"Ag": [[10.7, 10.55, 0.09], [12.26, 12.15, 4.76], [9.03, 3.32, 7.58], [1.66, 4.22, 2.59], [8.53, 9.08, 12.78], [4.98, 0.85, 9.25], [7.78, 11.85, 4.05], [2.89, 8.07, 1.02], [8.5, 13.12, 6.81], [2.25, 4.31, 6.46]], "Ge": [[13.69, 7.13, 1.51], [9.35, 12.57, 11.57], [12.42, 8.97, 7.0], [2.94, 2.17, 12.02], [8.48, 3.36, 1.32], [0.8, 0.49, 3.61], [13.4, 6.44, 5.61], [9.19, 1.7, 4.21], [1.6, 11.01, 7.06], [8.96, 9.26, 7.06], [5.69, 1.27, 5.52], [7.26, 5.29, 12.93], [0.72, 2.04, 0.16], [4.29, 10.47, 2.24], [2.72, 7.06, 11.28], [6.67, 7.31, 7.93], [6.67, 11.72, 0.06]], "S": [[3.54, 2.6, 7.7], [3.79, 8.14, 9.57], [1.99, 12.51, 4.22], [10.35, 4.9, 9.03], [4.17, 1.65, 3.79], [0.85, 8.7, 2.83], [12.63, 11.96, 12.55], [0.69, 1.83, 11.78], [4.17, 5.59, 12.23], [10.73, 8.91, 8.41], [4.97, 12.44, 1.25], [9.19, 6.26, 10.07], [5.12, 8.4, 13.23], [1.45, 5.89, 0.71], [9.88, 10.45, 11.33], [9.89, 1.41, 6.24], [11.88, 6.88, 12.54], [2.23, 2.27, 4.19], [9.5, 13.49, 9.45], [12.48, 8.37, 0.0], [13.14, 11.11, 6.96], [0.14, 1.64, 7.44], [2.29, 12.98, 6.21], [11.97, 8.08, 5.0], [12.77, 0.77, 4.68], [10.93, 3.5, 10.46], [12.66, 3.78, 2.56], [2.81, 2.82, 0.4]], "Se": [[0.66, 13.79, 1.28], [6.27, 3.51, 0.46], [11.99, 11.11, 2.35], [8.98, 1.08, 0.91], [7.19, 9.52, 8.65], [1.89, 1.64, 8.78], [4.32, 6.81, 7.85], [2.5, 9.28, 5.73], [9.06, 2.77, 11.34], [12.16, 4.41, 5.9], [11.17, 13.62, 12.84], [7.17, 13.31, 12.18], [13.41, 3.8, 7.81], [11.95, 5.86, 2.62], [2.31, 10.87, 9.32], [1.65, 6.0, 4.61], [6.52, 3.39, 6.41], [7.02, 7.54, 0.34], [9.63, 11.02, 5.65], [4.72, 9.87, 6.12], [0.23, 7.44, 7.7], [0.99, 12.66, 10.04], [6.48, 9.06, 2.56], [0.96, 5.55, 10.69], [12.57, 3.31, 0.37], [8.12, 1.4, 9.61], [5.87, 10.22, 12.18], [10.64, 0.71, 2.59], [9.54, 5.0, 13.81], [4.04, 0.21, 11.51], [4.94, 4.84, 5.47], [7.09, 0.61, 3.66], [5.19, 11.4, 4.41], [8.14, 7.21, 6.07], [8.42, 11.05, 1.49], [12.99, 7.08, 10.64], [8.85, 3.97, 3.58], [5.9, 13.46, 7.18], [2.18, 8.98, 12.43], [7.11, 5.67, 9.61], [0.33, 10.58, 1.77], [3.96, 3.97, 10.74], [4.6, 7.51, 3.11], [12.73, 11.57, 10.38], [5.34, 5.3, 3.12]]}}, "density": {"method": "The volume that VASP's r²SCAN+rVV10 gave after the learned potential's quench.", "known_error": "It was about 4% under the measured density in 32 chalcogenide glasses and films.", "g_per_cm3": 4.25}, "thermal_conductivity": {"method": "Calculated by the harmonic theory of Allen and Feldman, in r²SCAN+rVV10 without spin, by our plane-wave PAW DFT code. That relaxed the cell's atoms again at its volume, to 0.003 eV/Å, and found its force constants by perturbation theory, at 420 eV and Γ. They were interpolated to 4×4×4 wavevectors. The long-ranged forces of the Born charges are left out in this cell, where the filled and empty levels at that k-point, which may be a defect's, lie within 0.5 eV, and the levels there are smeared by 0.05 eV. A mode's diffusivity sums its couplings to the others by the heat flux, and we gave that sum's delta function a Gaussian's standard deviation of 0.44 meV, which is four spacings of the lower half of the modes. The modes have Bose–Einstein statistics, and the structure is frozen at every temperature. Anharmonicity, the long free paths of sound waves, any electrons' heat and a film's interfaces are left out.", "known_error": "It usually reads low, and it failed its check on changes. For about 35 chalcogenide glasses and films at room temperature, it gave a median of about 0.75 of the measured value, and 0.6 to 1.15 for eight in ten. Most bulk selenides read about 0.7, as did Ge₂Sb₂Te₅, the best-measured film, while one laboratory's films and two Te-rich glasses mostly read high. It followed the changes among bulk Ge–Ga–Se glasses, but among like tellurides it did worse than assuming none. Other temperatures are unchecked, and many such glasses soften or crystallise below 600 K.", "at_300_k_w_per_m_k": 0.155, "along_x_y_and_z_at_300_k_w_per_m_k": [0.151, 0.156, 0.159], "by_temperature_w_per_m_k": {"100 K": 0.141, "150 K": 0.149, "200 K": 0.152, "250 K": 0.154, "300 K": 0.155, "400 K": 0.156, "500 K": 0.157, "600 K": 0.157}}, "run_times": ["r²SCAN+rVV10 relaxation, perturbation theory and Allen–Feldman sums in our DFT code (100 atoms): 2,757 s on 16 vCPUs (AMD EPYC)."]}